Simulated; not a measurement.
{"formula": "CeIr3Si2", "space_group": "P6/mmm", "property": "electric field gradients and quadrupole couplings", "method": {"name": "r²SCAN", "program": "dft", "known_error": "These runs use the DFT code's usual PAW data, as the ground state did."}, "notes": ["The gradients are for atoms at rest. Vzz is the tensor's principal value of largest size. A coupling is the size of eQVzz/h, for the isotope's tabulated quadrupole moment Q (Stone, IAEA, INDC(NDS)-0833, 2021).", "Spin–orbit coupling is left out, which can move the gradients at and beside Ce and Ir. In our tests it moved some heavy elements' by next to nothing, and Bi's in Bi₂Se₃ by over half.", "The remaining notes are on the crystal's structure and ground state.", "A real form can lie above another if it is made at high pressure or temperature. DFT can also misrank two forms, as r²SCAN puts rutile above anatase, and hcp Co above bcc.", "r²SCAN leaves the 4f electron of trivalent Ce at the Fermi level, which can make an insulator a metal. A partly filled 4f shell has several states in r²SCAN, and a calculation can end in one that is up to 0.1 eV per atom above the lowest.", "r²SCAN can give a metal moments that are too large, or that the real one lacks, and can choose the wrong order."], "caution": "Some of these results are doubtful; see the notes after them.", "values": {"sites": {"Ce": {"Vzz_1e21_V_per_m2": null}, "Ir": {"Vzz_1e21_V_per_m2": 9.92, "asymmetry": 0.56, "Vzz_axis": "along c", "isotope": "191Ir", "quadrupole_coupling_size_MHz": 196, "highest_NQR_line_MHz": 103}, "Si": {"Vzz_1e21_V_per_m2": -3.17, "asymmetry": 0.0}}}, "structure": {"cell": {"a": 5.596, "c": 3.664}, "sites": [["Ce", "1a", 0, 0, 0], ["Ir", "3g", 0.5, 0, 0.5], ["Si", "2c", "1/3", "2/3", 0]], "relaxed_in": "r²SCAN", "starting_structure": "a calculated one from the Materials Project"}, "ground_state": {"method": "r²SCAN", "program": "dft", "energy_above_hull_meV_per_atom": 63, "magnetic_order": "antiferromagnetic"}, "notes_on_the_results": {"notes": ["In 10²¹ V/m², Vzz comes out as +3.92 (asymmetry 0.03) at Ce. That isn't given as a value, since the f shell may be partly filled, and this calculation can't be relied on for which of its orbitals are filled.", "At Ir, a coarser mesh of k-points changes the gradient by 9%.", "By Löwdin's projections in the DFT code, Ir's d orbitals hold 8.08 electrons, and dxy + dx²−y² − (dxz + dyz)/2 − dz² is −0.07, with z along the axis of Vzz. These counts move charge from anions to cations, so they compare only between sites with like neighbours, and to about 0.03 electron. A positive imbalance makes Vzz more positive, but uneven p orbitals, which aren't counted, often outweigh it.", "The gradient at Ir is less sure than the known error says.", "At Si, a coarser mesh of k-points may change the gradient by up to a quarter, or by 0.04 × 10²¹ V/m² where it is small.", "The gradients are those of the magnetic state, whose order, uneven filling of the orbitals or slight distortion can give a site a gradient or an asymmetry that the structure's symmetry forbids. Where it makes a site's atoms differ, the largest is given. Vzz runs from +9.55 to +9.92 at Ir. An NQR line leaves out the hyperfine field of that order, which would split it.", "The remaining notes are on the crystal's structure and ground state.", "Another structure of this formula, a measured one (COD 1008679) in space group Imma, lies 35 meV per atom below the crystal."]}, "run_times": {"this_property": ["r²SCAN single point with electric field gradients (24 atoms, 576 k-points, spin-polarised): 17 min on 16 vCPUs (Intel Xeon).", "r²SCAN single point with electric field gradients on a coarser k-mesh as a check (24 atoms, 256 k-points, spin-polarised): 8.4 min on 16 vCPUs (Intel Xeon).", "r²SCAN single point (24 atoms, 576 k-points, spin-polarised): 11 min on 16 vCPUs (AMD EPYC).", "Together these used 9.9 vCPU-hours."]}}